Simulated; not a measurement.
{"formula": "Ti5Si3", "space_group": "P6_3/mcm", "property": "relaxed structure and ground state", "method": {"name": "MS2", "program": "VASP 6.6.1", "in_general": "The crystal is relaxed with density functional theory in VASP, a plane-wave PAW code, using MS2, a meta-GGA functional, with spin. DFT starts from a learned potential's guess (PET-MAD or PET-OMat) where that lies near the starting structure, and from the starting structure too where the guess goes far. A few collinear magnetic orders are tried wherever a moment survives, and the relaxation keeps the starting symmetry unless such an order lowers it. All this is at 0 K, for perfectly ordered crystals, without zero-point energy, spin–orbit coupling, a Hubbard U or long-range dispersion forces. VASP gives the energies, forces and stresses, and our own optimiser moves the atoms and the cell, with the stress corrected for the finite cutoff. In our tests, runs on one structure settled in states up to 0.17 eV per atom apart, and volumes were up to 8% too small."}, "structure": {"cell": {"a": 7.436, "c": 5.101}, "sites": [["Ti", "4d", "1/3", "2/3", 0], ["Ti", "6g", 0.2492, 0, 0.25], ["Si", "6g", 0.6071, 0, 0.25]], "relaxed_in": "MS2", "starting_structure": "a measured one from the Crystallography Open Database", "before_relaxation": {"space_group": "P6_3/mcm", "cell": {"a": 7.465, "c": 5.162}, "sites": [["Ti", "4d", "1/3", "2/3", 0], ["Ti", "6g", 0.23, 0, 0.25], ["Si", "6g", 0.6, 0, 0.25]]}}, "values": {"volume_Å3_per_atom": 15.27, "density_g_per_cm3": 4.4, "formation_energy_eV_per_atom": -0.742, "band_gap_eV": 0.0, "magnetic_order": "none"}, "measured": ["Measured at an unlisted temperature: a = 7.465 Å and c = 5.162 Å (Journal of Metals 3, 772, 1951; COD 1541130). The relaxed volume is 1.9% smaller. In the measured cell, the relaxed fractional coordinates put every atom within 0.15 Å of its measured place."], "notes_on_the_results": {"notes": ["Relaxed Ti₅Si₃: space group P6_3/mcm, 16 atoms in the primitive cell, 15.27 Å³ per atom, 4.40 g/cm³", "Neighbours: Ti1 has 8 Ti (2 at 2.55 and 6 at 3.12 Å) and 6 Si at 2.62 Å. Ti2 has 5 Si (2 at 2.56, 1 at 2.66 and 2 at 2.76 Å) and 10 Ti (4 at 3.12, 4 at 3.15 and 2 at 3.21 Å). Si has 9 Ti at 2.56 to 2.76 Å. The shortest Si–Si distance is 3.01 Å.", "Formation energy: −0.742 eV per atom, from hcp Ti (space group P6_3/mmc) and Si (space group Fd-3m).", "Magnetism: no moments. No lower state came from starting with parallel spins. The first, coarse run had moments, which died in the relaxation.", "Band gap (MS2): none, so it is a metal. The density of states at the Fermi level, averaged over about 0.1 eV, is 0.49 per eV per atom."]}, "run_times": {"this_calculation": ["VASP, MS2 single point, 4 runs (16 atoms): from 5.6 min (150 k-points, light settings) to 15 min (216 k-points) on 4 vCPUs (AMD EPYC), summing to 42 min.", "The learned potential PET-OMat, finite-difference Hessian to precondition DFT's relaxation, 3 runs (16 atoms): 8 to 12 s each on 4 vCPUs (AMD EPYC), summing to 30 s.", "VASP, MS2 relaxation, 3 runs (16 atoms): from 11 min (216 k-points, 3 steps) to 13 min (96 k-points, spin-polarised, 4 steps) on 16 vCPUs (AMD EPYC), summing to 36 min.", "VASP, MS2 single point with band energies (16 atoms, 216 k-points, bands at 72 k-points): 9.4 min on 16 vCPUs (AMD EPYC).", "Together these used 15 vCPU-hours."]}}